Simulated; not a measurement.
{"formula": "Li2EuGeS4", "space_group": "I-42m", "property": "relaxed structure and ground state", "method": {"name": "r²SCAN0", "program": "our DFT code", "in_general": "The crystal is relaxed with density functional theory in our DFT code, a plane-wave PAW code, using r²SCAN0, a hybrid of r²SCAN with a quarter of exact exchange, with spin. DFT starts from a learned potential's guess (PET-MAD or PET-OMat) where that lies near the starting structure, and from the starting structure too where the guess goes far. A few collinear magnetic orders are tried wherever a moment survives, and the relaxation keeps the starting symmetry unless such an order lowers it. All this is at 0 K, for perfectly ordered crystals, without zero-point energy, spin–orbit coupling, a Hubbard U or long-range dispersion forces. Here r²SCAN relaxes each crystal first and searches its magnetic orders. r²SCAN0 then relaxes it again on a coarser k-mesh, and its energy is corrected to the usual mesh by the change that r²SCAN shows between the two. In HSE06, where we tested it, that leaves an error of about 2 meV per atom in an insulator, and up to 20 in a metal. Where both functionals give a crystal no moments and a gap of over 0.15 eV, and r²SCAN shows that the coarser mesh displaces its structure, that is corrected in the same way.", "caveats": ["With divalent europium a hybrid's gap can depend on the code. In HSE06, on the same structures of 18 such crystals, VASP's gap was 6 to about 75% narrower than that of our DFT code, with a median of 13%. The difference was mostly about 0.2 eV, so it matters most in narrow gaps. Our DFT code is probably nearer to HSE06's own result, since its all-electron and PAW gaps agreed within 3% in three such crystals, though no independent code has confirmed that."]}, "notes": ["Eu's 4f electrons are in the valence. Functionals often place such levels poorly, and we haven't tested r²SCAN0 on them."], "values": {"volume_Å3_per_atom": 20.65, "density_g_per_cm3": 3.69, "formation_energy_eV_per_atom": -1.484, "band_gap_eV": 3.28, "least_direct_gap_eV": 3.34, "magnetic_order": "antiferromagnetic", "net_spin_moment_μB_per_formula_unit": 0.0, "largest_atomic_spin_moment_μB": 6.94}, "structure": {"cell": {"a": 6.533, "c": 7.741}, "sites": [["Li", "4d", 0, 0.5, 0.25], ["Eu", "2a", 0, 0, 0], ["Ge", "2b", 0, 0, 0.5], ["S", "8i", 0.1956, 0.1956, 0.3379]], "relaxed_in": "r²SCAN0", "starting_structure": "a measured one from the Crystallography Open Database", "before_relaxation": {"space_group": "I-42m", "cell": {"a": 6.545, "c": 7.696}, "sites": [["Li", "4d", 0, 0.5, 0.25], ["Eu", "2a", 0, 0, 0], ["Ge", "2b", 0, 0, 0.5], ["S", "8i", 0.1964, 0.1964, 0.3364]]}}, "measured": ["Measured at an unlisted temperature: a = 6.545 Å and c = 7.696 Å (Aitken et al., Chemistry of Materials, 2001; COD 4000111). The relaxed volume is 0.2% larger. In the measured cell, the relaxed fractional coordinates put every atom within 0.02 Å of its measured place."], "notes_on_the_results": {"notes": ["Relaxed Li₂EuGeS₄: space group I-42m, 8 atoms in the primitive cell, 20.65 Å³ per atom, 3.69 g/cm³", "Neighbours: Li has 4 S at 2.46 Å [LiS₄, with angles of 94 and 148°]. Eu has 8 S (4 at 3.08 and 4 at 3.18 Å) [EuS₈ triangular dodecahedron]. Ge has 4 S at 2.20 Å [GeS₄ tetrahedron]. S has 1 Ge at 2.20 Å, 2 Li at 2.46 Å and 2 Eu at 3.08 and 3.18 Å. The shortest Li–Eu distance is 3.80 Å, Li–Ge 3.80 Å, Li–Li 3.87 Å and Eu–Ge 3.87 Å.", "Formation energy: −1.484 eV per atom, from bcc Li (space group Im-3m), distorted bcc Eu (space group Cmme, antiferromagnetic in the lowest state that our search found in r²SCAN0), Ge (space group Fd-3m) and orthorhombic S₈ (space group Fddd).", "Magnetism: antiferromagnetic, with no net moment. Spins are opposed in all of the Eu–Eu pairs at 6.03 Å and in none at 6.53 Å. The spins form alternating (001) layers, 3.9 Å apart. The pairs that S bridges at over 140° are Eu–S–Eu at 6.03 Å (149°), all opposed. The moments within atomic spheres, whose radii are about 0.4 of each atom's shortest bond and so grow with it, are Eu ±6.94 μB. r²SCAN searched the magnetic orders from four collinear starts, and its best with opposed spins was then relaxed in r²SCAN0, as were parallel spins. In r²SCAN0 it lies 1.2 meV per Eu below them. In r²SCAN itself, the best order with opposed spins lies 0.5 meV per Eu below parallel spins.", "r²SCAN had relaxed the crystal to 20.55 Å³ per atom.", "Band gap (r²SCAN0): 3.28 eV, indirect. The least direct gap is 3.34 eV. That is in the zone of the magnetic cell, which is twice as large as the crystal's primitive cell and folds its bands. On this structure r²SCAN's gap is 0.43 eV, and its least direct gap is 0.46 eV."]}, "run_times": {"this_calculation": ["The learned potential PET-OMat, first guess at the structure, which DFT may not use (8 atoms): 9 s on 4 vCPUs (Intel Xeon).", "Our DFT code, r²SCAN single point, 11 runs (spin-polarised): from 8 s (8 atoms, 4×4×4 k-mesh) to 52 s (16 atoms, 108 k-points) on 4 vCPUs (AMD EPYC), summing to 4.0 min.", "Our DFT code, r²SCAN relaxation (8 atoms, 5×5×5 k-mesh, spin-polarised, 6 steps): 22 s on 4 vCPUs (AMD EPYC).", "Our DFT code, r²SCAN0 single point, 3 runs (spin-polarised): from 30 s (8 atoms, 4×4×4 k-mesh) to 59 s (16 atoms, 32 k-points) on 16 vCPUs, summing to 2.2 min.", "Our DFT code, PBEsol+U single point, 2 runs (spin-polarised): 4 s (8 atoms, 16 k-points) and 6 s (16 atoms, 8 k-points) on 4 vCPUs (AMD EPYC).", "Our DFT code, r²SCAN0 single point, 2 runs (spin-polarised): 38 s (8 atoms, 4×4×4 k-mesh) and 3.9 min (16 atoms, 32 k-points) on 16 vCPUs.", "Our DFT code, r²SCAN0 relaxation, 2 runs (spin-polarised, 4 steps): 53 s (8 atoms, 4×4×4 k-mesh) and 2.4 min (16 atoms, 32 k-points) on 16 vCPUs.", "Our DFT code, r²SCAN single point with band energies, 2 runs (16 atoms, 108 k-points, spin-polarised): 19 s (bands at 15 k-points) and 27 s (bands at 58 k-points) on 16 vCPUs (Intel Xeon).", "Together these used 3.2 vCPU-hours."]}}